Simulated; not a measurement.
{"formula": "Mn7SnN2", "space_group": "P4/mmm", "property": "plasma frequency and Fermi velocity", "method": {"name": "r²SCAN", "program": "The DFT code and BoltzTraP2 26.3.1", "known_error": "In our tests on 28 metals, its plasma frequencies missed the measured ones by 13% in the median and were mostly too high, most of all in the magnets Fe and FeSn, at 1.7 and 2.6 times the measured."}, "notes": ["BoltzTraP2 interpolated the bands from 160 irreducible k-points. The sums over the Fermi surface are at 300 K, without spin–orbit coupling. The plasma frequency is Drude's, unscreened. All electrons are taken to have one mean free path λ, which isn't calculated. Correlations that make electrons heavier are left out.", "These are the figures of the magnetic order that is given, and can change much with that order.", "The remaining notes are on the crystal's structure and ground state.", "r²SCAN can give a metal moments that are too large, or that the real one lacks, and can choose the wrong order.", "r²SCAN's large moments on Mn made several metals' volumes over 5% too large in our tests."], "values": {"plasma_frequency_eV": 3.3, "rms_fermi_velocity_1e5_m_per_s": 3.47, "resistivity_times_mean_free_path_1e-16_ohm_m2": 16.7, "lowest_plasma_frequency_eV": 3.24, "highest_plasma_frequency_eV": 3.33, "resistivity_times_mean_free_path_along_best_axis_1e-16_ohm_m2": 15.6, "resistivity_times_mean_free_path_along_worst_axis_1e-16_ohm_m2": 19.4, "spin_polarisation_of_current_percent": 3}, "structure": {"cell": {"a": 4.038, "c": 8.062}, "sites": [["Mn", "1a", 0, 0, 0], ["Mn", "1b", 0, 0, 0.5], ["Mn", "1c", 0.5, 0.5, 0], ["Mn", "4i", 0, 0.5, 0.2353], ["Sn", "1d", 0.5, 0.5, 0.5], ["N", "2g", 0, 0, 0.2442]], "relaxed_in": "r²SCAN", "starting_structure": "a calculated one from the Alexandria database"}, "ground_state": {"method": "r²SCAN", "program": "dft", "energy_above_hull_meV_per_atom": 0, "magnetic_order": "ferrimagnetic"}, "notes_on_the_results": {"notes": ["The plasma frequency is 3.33 eV in the ab plane and 3.24 along c, with a root mean square of 3.30.", "The resistivity times λ is 15.6 × 10⁻¹⁶ Ω m² in the ab plane and 19.4 along c, with a harmonic mean of 16.7.", "The mean plasma frequency is 2.37 eV for the majority spin and 2.29 eV for the minority spin, which add in squares. In these sums the two spins have 0.18 and 0.27 states per eV and atom, with root-mean-square velocities of 3.93 and 3.12 × 10⁵ m/s. With one relaxation time, the current's spin polarisation is 3%, in favour of the majority spin."]}, "run_times": {"this_property": ["r²SCAN single point with band energies, 3 runs (10 atoms, 648 k-points, spin-polarised): from 9 s (bands at 65 k-points) to 26 s (bands at 320 k-points) on 16 vCPUs (AMD EPYC), summing to 53 s.", "BoltzTraP2, band interpolation and Boltzmann transport, 2 runs (10 atoms, 12 bands): 5 s (65 irreducible k-points) and 6 s (160 irreducible k-points) on 4 vCPUs (Intel Xeon).", "Together these used 15 vCPU-minutes."]}}